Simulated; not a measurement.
{"formula": "CoAsS", "space_group": "Pmn2_1", "property": "point defect", "of": {"defect": "P on S's site"}, "method": {"name": "r²SCAN supercell at one k-point, searched from several starting structures in PBEsol, corrected for its size, and set against HSE06's band edges", "program": "VASP 6.6.1, with our DFT code for the band edges and the permittivity, and pydefect 0.10.1 for the correction", "known_error": "Twenty-four acceptors' levels were 0.26 eV from measured ones on average, and mostly too deep; formation energies were 0.5 eV off for Schottky and Frenkel pairs, nearly all in halides, and a like calculation of neutral oxygen vacancies was 0.8 eV off; those tests had no host whose gap r²SCAN closes."}, "notes": ["This method can miss carriers that trap themselves on low-spin Co in its oxides, so it may miss one on Co here, and a shallow level may in truth be deep.", "Only the nearest neighbours are listed, so longer bonds may be left out. HSE06 may make the gap of a non-magnetic compound of Co far too wide, as it does pyrite's by over 1 eV, so levels may lie nearer one edge or both than is given. The edges' error also passes into the formation energies of charged states, and of those with a shallow or localised carrier."], "caution": "Some of these results are doubtful; see the notes after them.", "structure": {"cell": {"a": 3.467, "b": 4.585, "c": 5.546}, "sites": [["Co", "2a", 0, 0.2388, 0], ["As", "2a", 0, 0.4585, 0.3758], ["S", "2a", 0, 0.0512, 0.6258]], "relaxed_in": "r²SCAN", "starting_structure": "a measured one from the Crystallography Open Database"}, "values": {"host_band_gap_eV": 0.82, "stable_charges": [0, -1], "transition_levels": [{"charges": "0/-1", "above_valence_band_eV": 0.01, "below_conduction_band_eV": 0.8, "kind": "shallow acceptor"}], "formation_energy_with_fermi_level_at_valence_band_top_eV": {"0": 0.46, "-1": 0.47}, "formation_energy_with_fermi_level_in_mid_gap_eV": 0.06, "growth_for_these_energies": {"favours_the_defect": "most", "chemical_potentials_from_elements_at_0_K_eV": {"P": -0.65, "S": -0.82}, "in_equilibrium_with": ["solid CoAs₃ from the Materials Project", "solid CoP from the Materials Project", "solid CoPS (structure by analogy)"]}}, "ground_state": {"method": "r²SCAN", "program": "our DFT code", "energy_above_hull_meV_per_atom": 0, "magnetic_order": "none"}, "notes_on_the_results": {"notes": ["Charges from +1 to −1 were calculated, in a supercell of 60 atoms whose images lie 10.0 Å apart. There, at one mean-value k-point, away from Γ, VASP relaxed eight defect structures with PBEsol, and then, with r²SCAN, the best at each charge that the defect held. A relaxation stops, often at its first step in the second functional, once it is predicted to gain under 4 meV more in the first or 8 meV in the second, and that gain is counted. One that runs out of steps may have up to 50 meV left. The size correction (after Kumagai and Oba) uses a static permittivity of 20 to 23 by axis. That permittivity may not be converged.", "Aligned by the mean electrostatic potential, HSE06's valence-band top lies 0.28 eV below r²SCAN's, and its conduction-band bottom 0.50 eV above r²SCAN's, whose gap is 0.05 eV with the supercell's settings. Since its bands meet or nearly do, r²SCAN's edges needn't be the same states as HSE06's, so whatever rests on them is rough. Unless it is said below, a deep level stays put while those edges move, so its depth changes by that edge's shift.", "The level (0/−1) is shallow: no deeper state of its hole was found by a search that began in PBEsol, and a hydrogen-like model with a calculated band mass of 0.5 free-electron masses binds it by roughly 0.014 eV.", "At a charge of −1, it has 3 Co at 2.25 to 2.28 Å and 1 As at 2.31 Å, where S had 3 Co at 2.25 to 2.29 Å and 1 As at 2.33 Å.", "With the Fermi level less than 0.35 eV below the conduction-band bottom its energy is below zero, so it would form until it had pushed the Fermi level back.", "The remaining notes are on the crystal's structure and ground state.", "The crystal's relaxation began in space group P2_1 with 6 atoms in the primitive cell, and ended within 0.03 Å of the higher symmetry of space group Pmn2_1.", "In r²SCAN, a gap as narrow as this crystal's is often half the real one, or less."]}, "run_times": {"this_property": ["Our DFT code, r²SCAN single point (6 atoms, 96 k-points): 7 s on 4 vCPUs (AMD EPYC).", "Our DFT code, HSE06 single point with band energies (6 atoms, 192 k-points, bands at 5 k-points): 79 s on 16 vCPUs (AMD EPYC).", "Our DFT code, HSE06 single point (6 atoms, 192 k-points): 46 s on 16 vCPUs (AMD EPYC).", "Our DFT code, r²SCAN single point with band energies (6 atoms, 250 k-points, bands at 4 k-points): 9 s on 4 vCPUs (AMD EPYC).", "Our DFT code, r²SCAN DFPT Γ-point phonons, permittivity and Born charges with their ground state (6 atoms, 240 k-points, further k-points of its own for the field's response): 31 s on 16 vCPUs (AMD EPYC).", "pydefect, finite-size charge corrections, 7 runs: 2 to 3 s each on 4 vCPUs (AMD EPYC), summing to 15 s.", "Its runs, timed or not, include those on the perfect crystal, and any on an element, but not those behind its hull of competing phases."]}}